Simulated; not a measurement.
{"formula": "Sr5Cr2N6", "space_group": "C2/c", "property": "relaxed structure and formation energy", "method": {"name": "r²SCAN", "program": "dft", "known_error": "On compounds other than oxides and halides in our tests, it missed measured formation enthalpies by 0.06 eV per atom and volumes by 1.6% on average. Its competing phases and elements may have used any of our builds. Put on one zero, their energies agreed within 0.13 meV per atom in nine of ten, but about one magnetic run in fifty ended in another state."}, "notes": ["A learned potential took the relaxation's first steps, and DFT finished it. No distortion of lower symmetry was looked for, except any that an order of spins or orbitals brings, so the crystal may be unstable against one.", "The hull is built from a list of measured and predicted phases of these elements, in the same method. Most of those were relaxed by a learned potential and then loosely by DFT, which in a few left the potential's cell as it was.", "In our tests the cohesive energies of 22 transition metals missed by 0.4 eV per atom on average, and a compound carries its elements' errors in proportion.", "A label such as Sr1 counts that element's sites, in the structure's order.", "The formation energy is relative to fcc Sr (ferromagnetic in r²SCAN, unlike the real metal; the moments lower that metal by about 8 meV per Sr atom), antiferromagnetic bcc Cr and N₂ molecules.", "r²SCAN can choose the wrong magnetic order, or give one to a crystal that really has none."], "caution": "Some of these results are doubtful; see the notes after them.", "structure": {"cell": {"a": 10.252, "b": 6.514, "c": 13.527, "beta": 101.35}, "sites": [["Sr", "4e", 0, 0.1128, 0.25], ["Sr", "8f", 0.0684, 0.2348, 0.9969], ["Sr", "8f", 0.1583, 0.4159, 0.7161], ["Cr", "8f", 0.2246, 0.3628, 0.4277], ["N", "8f", 0.0636, 0.4477, 0.3724], ["N", "8f", 0.1509, 0.0483, 0.6427], ["N", "8f", 0.2234, 0.0668, 0.436]], "relaxed_in": "r²SCAN", "before_relaxation": {"source": "a calculated one from the Materials Project", "space_group": "C2/c", "cell": {"a": 10.292, "b": 6.61, "c": 13.623, "beta": 101.54}, "sites": [["Sr", "4e", 0, 0.108, 0.25], ["Sr", "8f", 0.0694, 0.2374, 0.9948], ["Sr", "8f", 0.1572, 0.416, 0.7186], ["Cr", "8f", 0.2247, 0.3608, 0.4283], ["N", "8f", 0.0625, 0.4423, 0.3739], ["N", "8f", 0.1525, 0.0468, 0.6383], ["N", "8f", 0.2265, 0.072, 0.4358]]}}, "values": {"formation_energy_eV_per_atom": -0.967, "energy_above_hull_meV_per_atom": 67, "cohesive_energy_eV_per_atom": 4.4, "band_gap_eV": 0.23, "gap_is_direct": true, "least_direct_gap_eV": 0.23, "density_g_per_cm3": 4.7, "volume_Å3_per_atom": 17.03, "magnetic_order": "antiferromagnetic", "kind_of_order_is_decided_in_this_method": true, "net_moment_μB_per_formula_unit": 0.0, "dimensions_of_bonding": 3, "is_polar": false, "nearest_neighbours_Å": {"Cr–N": 1.76, "Sr–N": 2.52}, "neighbours": {"Sr1": "6 N (2 at 2.55, 2 at 2.74 and 2 at 3.06 Å)", "Sr2": "6 N at 2.66 to 3.05 Å [1 more N at 3.47 Å]", "Sr3": "5 N at 2.52 to 2.65 Å", "Cr": "4 N at 1.76 to 1.93 Å and 1 Cr at 2.42 Å [CrN₄ tetrahedron, angles 101 to 114°]", "N1 and N2": "1 Cr at 1.76 to 1.83 Å and 5 Sr at 2.52 to 2.90 Å", "N3": "2 Cr at 1.87 and 1.93 Å (79° apart) and 4 Sr at 2.59 to 3.06 Å"}, "shortest_distances_of_other_pairs_Å": {"Sr–Cr": 3.07, "Sr–Sr": 3.37}, "lowest_mixture_of_other_formulas": [{"formula": "Sr3CrN3", "space_group": "P6_3/m", "share_of_atoms": 0.538, "formation_energy_eV_per_atom": -0.982, "structure_is_from": "the Materials Project"}, {"formula": "Sr2CrN3", "space_group": "P-1", "share_of_atoms": 0.462, "formation_energy_eV_per_atom": -1.094}], "energy_above_that_mixture_meV_per_atom": 67}, "notes_on_the_results": {"notes": ["Through its 6 N, Sr1 shares edges with 8 Sr and 2 Cr, and corners with 6 Sr (Sr–N–Sr 98 to 167°) and 4 Cr. Through its 6 N, Sr2 shares edges with 7 Sr and 2 Cr, and corners with 8 Sr (Sr–N–Sr 106 to 173°) and 4 Cr. Through its 5 N, Sr3 shares edges with 5 Sr and 2 Cr, and corners with 9 Sr (Sr–N–Sr 94 to 173°) and 2 Cr. Through its 4 N, Cr shares edges with 5 Sr and 1 Cr, and corners with 8 Sr.", "No other structure of this formula was found to lie lower.", "The band gap is direct, at the zone-boundary point k = (1, 0, 0). Here k is in the reciprocal axes of the conventional cell.", "Calculated moments can open a gap as narrow as this crystal's in one that is really a metal, as r²SCAN's do in TaSe₂, though a real gap may also be wider."]}, "run_times": {"relaxation_and_ground_state": ["The learned potential PET-OMat, first guess at the structure, which DFT may not use (26 atoms): 13 s on 4 vCPUs (AMD EPYC).", "r²SCAN single point, 22 runs: from 11 s (26 atoms, 24 k-points, spin-polarised) to 72 s (26 atoms, 120 k-points, spin-polarised, light settings) on 16 vCPUs (AMD EPYC), summing to 13 min.", "r²SCAN relaxation, 3 runs (26 atoms, spin-polarised): from 40 s (50 k-points, 6 steps) to 79 s (100 k-points, 6 steps) on 16 vCPUs (AMD EPYC), summing to 3.0 min.", "r²SCAN single point with band energies, 2 runs (26 atoms, 100 k-points, spin-polarised): 42 s (bands at 5 k-points) and 86 s (bands at 106 k-points) on 16 vCPUs (AMD EPYC).", "Together these used 4.8 vCPU-hours."]}}